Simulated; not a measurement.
{"formula": "Cu2TeCl2", "space_group": "P-1", "property": "refractive index and optical absorption", "method": {"name": "r²SCAN+rVV10 by independent particles, moved to HSE06's gap, without excitons, local fields, phonons or spin–orbit coupling", "program": "dft", "known_error": "In our tests on 54 crystals with direct gaps over 1.2 eV, it missed the refractive index measured below the gap by 3% on average, while Abbe numbers were about a quarter too high, and absorption near the edge was often only half the measured."}, "notes": ["The onsets share the error of HSE06's gap. In our tests on 80 compounds of Cu or Ag, HSE06 missed the measured gap by 0.35 eV on average, and was usually too narrow.", "Coordinates of k are in the reciprocal axes of the conventional cell.", "The remaining notes are on the crystal's structure and ground state.", "r²SCAN binds monovalent Cu in halides too weakly against divalent Cu and the metal, by 0.3 to 0.5 eV for each Cu atom in our tests against measurement. So it makes the real CuCl, CuBr and CuI unstable, and halides with less Cu too stable.", "The ground state's two gaps alone don't show whether spin–orbit coupling has inverted the bands.", "r²SCAN+rVV10 puts Cu's and Ag's filled d levels too high, so such a compound's gap is typically 1 to 2 eV too narrow, and can close."], "caution": "Some of these results are doubtful; see the notes after them.", "structure": {"cell": {"a": 6.094, "b": 6.346, "c": 6.547, "alpha": 61.69, "beta": 81.25, "gamma": 72.24}, "sites": [["Cu", "2i", -0.014, 0.1426, 0.176], ["Cu", "2i", 0.4917, 0.7023, 0.171], ["Te", "2i", 0.2633, 0.4508, 0.1053], ["Cl", "2i", 0.247, 0.1203, 0.7987], ["Cl", "2i", 0.239, 0.7976, 0.4274]], "relaxed_in": "r²SCAN+rVV10", "starting_structure": "a calculated one from the Alexandria database"}, "values": {"refractive_index_at_long_wavelengths": 4.28, "electronic_permittivity": 21.5, "refractive_index_at_589_nm": 2.48, "refractive_index_at_589_nm_by_polarisation": {"at 29° from a": 2.11, "at 28° from c": 2.34, "at 59° from b": 3.03}, "birefringence_at_long_wavelengths": 4.11, "birefringence_at_589_nm": 0.926, "abbe_number": null, "onset_of_direct_absorption_at_1_per_μm_eV": 0.56, "onset_above_band_gap_eV": 0.12, "onset_of_direct_absorption_at_10_per_μm_eV": 0.66, "direct_absorption_at_589_nm_per_μm": 53, "efficiency_of_an_ideal_solar_cell_0.5_μm_thick_by_direct_absorption_percent": 10.9}, "ground_state": {"method": "r²SCAN+rVV10", "program": "dft", "energy_above_hull_meV_per_atom": 21, "magnetic_order": "none"}, "notes_on_the_results": {"notes": ["Every transition is moved up by 0.36 eV, which makes the least direct gap 0.56 eV, as in HSE06. The band gap in HSE06 is 0.43 eV, and without phonons nothing is absorbed between the two.", "The transition across r²SCAN+rVV10's least direct gap, at a point near k = (0, 0.51, 0.14), is weak: its Kane energy 2|p|²/m is 0.05 eV, as a mean over polarisations. The first transition at that point whose mean Kane energy is 1 eV or more lies 1.26 eV higher.", "The polarisations' onsets lie close together: their spread, from where one reaches 1 per μm to where all do, is 0.03 eV.", "Up to 8 eV, the mean ε₂, smoothed by 0.1 eV, has peaks of 27 at 1.0 eV, 17 at 1.8 eV and 5.2 at 6.4 eV.", "Light of 589 nm lies above the direct gap, so the index there is the real part of a complex one, which we haven't tested and which can change fast with the wavelength. The mean index doesn't rise from 656 nm to 486, where it is 3.12 and 1.86, so it has no Abbe number.", "The mean indices, the absorption, its onsets and the efficiency are from n and k averaged over the three principal polarisations, whose permittivities are the eigenvalues of the complex tensor. The electronic permittivity is the mean of those eigenvalues in the static limit, and so needn't be the mean index squared. At 589 nm the three polarisations have indices of 2.14, 2.41 and 2.89, and coefficients 4πk/λ of 106, 35 and 19 per μm. The principal polarisations aren't all linear here, so their indices differ from those of linear ones, which give the birefringence. Where the polarisations differ much, a real film or powder can be far from their mean, depending on its grains' size and orientation. Strong transitions at lower photon energies push at least one polarisation's ε₁ near or below zero there. Local fields and those transitions' lifetimes would move and weaken that resonance, so the values at this wavelength are only rough.", "Sunlight (AM1.5G) offers 66.8 mA/cm² above the band gap of 0.43 eV, of which a film 500 nm thick on a mirror, with no reflection at its front, absorbs 64.3 by direct transitions. With only the radiative loss of a perfect absorber with that gap, a film's efficiency would be 10.9%. That is as uncertain as the absorption near the edge.", "The shift exceeds the gap that it corrects, so the strength of the absorption near the edge is uncertain. Local fields, which are strong in a molecule or a molecular ion, would lower the index most along its bonds, and can halve the birefringence. If p, d or f levels of Te form a band edge, spin–orbit coupling mixes them, which can brighten a weak or forbidden transition, though not one that parity forbids.", "Where absorption is strong near so narrow a direct gap, a small error in that gap changes the index greatly, even at long wavelengths. So the index, the permittivity and any birefringence may be far off.", "The remaining notes are on the crystal's structure and ground state.", "The crystal's strongest bonds, judged by their lengths, formed layers before its relaxation, and now form a three-dimensional network."]}, "run_times": {"this_property": ["HSE06 single point with band energies, 5 runs (10 atoms, 80 k-points): from 29 s (bands at 14 k-points) to 38 s (bands at 13 k-points) on 16 vCPUs, summing to 2.8 min.", "HSE06 single point (10 atoms, 80 k-points): 86 s on 16 vCPUs (AMD EPYC 9R45).", "r²SCAN+rVV10 single point with independent-particle optics (10 atoms, 180 k-points, 109 bands, k·p interpolation between the k-points): 20 s on 16 vCPUs (AMD EPYC).", "r²SCAN+rVV10 single point with independent-particle optics (10 atoms, 180 k-points, 1 k-point for the optics, 13 empty bands): 14 s on 16 vCPUs (AMD EPYC).", "Together these used 77 vCPU-minutes."]}}